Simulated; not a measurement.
{"formula": "Y8RhAu2", "space_group": "C2/m", "property": "Mössbauer parameters", "of": {"nucleus": "197Au"}, "method": {"name": "r²SCAN", "program": "dft", "known_error": "Those of linear gold(I) were 11 to 38% too small, and those of square-planar gold(III) up to 1.9 mm/s off, most of all where the measured one is near zero. These runs use the DFT code's usual PAW data, as the ground state did."}, "notes": ["The hyperfine field rests on the calculated magnetic order, leaves out its orbital and dipolar parts, which can be as large, and isn't given as a value. It has hardly been tested at this nucleus, and may be several times off.", "Spin–orbit coupling is left out, which can move the gradients at and beside Au. In our tests it moved some heavy elements' by next to nothing, and Bi's in Bi₂Se₃ by over half.", "The gradients are those of the magnetic state, whose order, uneven filling of the orbitals or slight distortion can give a site a gradient or an asymmetry that the structure's symmetry forbids.", "The line was fitted to shifts from −1.47 to +2.45 mm/s, so one outside that range may be further off."], "caution": "The crystal's structure or ground state is in some doubt; see the notes after the results.", "values": {"sites": {"Au": {"isomer_shift_mm_per_s": null, "quadrupole_splitting_mm_per_s": -2.31, "Vzz_1e21_V_per_m2": -20.6, "asymmetry": 0.59, "Vzz_axis": "along b", "contact_hyperfine_field_T": null}}}, "structure": {"cell": {"a": 17.551, "b": 5.142, "c": 6.808, "beta": 106.41}, "sites": [["Y", "4i", 0.0894, 0, 0.435], ["Y", "4i", 0.1621, 0, 0.9672], ["Y", "4i", 0.2984, 0, 0.6841], ["Y", "4i", 0.469, 0, 0.2091], ["Rh", "2a", 0, 0, 0], ["Au", "4i", 0.3131, 0, 0.2772]], "relaxed_in": "r²SCAN", "starting_structure": "a calculated one from the Alexandria database"}, "ground_state": {"method": "r²SCAN", "program": "dft", "energy_above_hull_meV_per_atom": 55, "magnetic_order": "ferromagnetic", "kind_of_order_is_decided_in_this_method": false}, "notes_on_the_results": {"notes": ["The parameters are for atoms at rest. Velocities are for the γ ray of 77.3 keV. The splitting has the sign of eQVzz, for the ground level's tabulated quadrupole moment Q of +547 mb (Stone, IAEA, INDC(NDS)-0833, 2021).", "At Au the isomer shift comes out as +5.89 mm/s.", "At Au the calculation gives a contact hyperfine field of +2.1 T, counted as positive along the crystal's net spin moment.", "By Löwdin's projections in the DFT code, Au's d orbitals hold 9.50 electrons, and dxy + dx²−y² − (dxz + dyz)/2 − dz² is 0.00, with z along the axis of Vzz. These counts move charge from anions to cations, so they compare only between sites with like neighbours, and to about 0.03 electron. A positive imbalance makes Vzz more positive, but uneven p orbitals, which aren't counted, often outweigh it.", "The isomer shift is against a source in Pt, from the density at the nucleus by a straight line that is fitted to the measured shifts of 12 sites. It misses those by nearly a fifth of their range, so the shift isn't given as a value.", "The remaining notes are on the crystal's structure and ground state.", "The magnetic order is undecided, since the lowest states are too close to rank with confidence. DFT often gives a metal weak moments that the real one lacks, so this one's may not be real."]}, "run_times": {"this_property": ["r²SCAN single point with electric field gradients (11 atoms, 800 k-points, spin-polarised): 3.8 min on 16 vCPUs (Intel Xeon).", "r²SCAN single point with electric field gradients on a coarser k-mesh as a check (11 atoms, 320 k-points, spin-polarised): 2.7 min on 16 vCPUs (Intel Xeon).", "r²SCAN single point (11 atoms, 384 k-points, spin-polarised): 1.8 min on 16 vCPUs (AMD EPYC).", "Together these used 2.2 vCPU-hours."]}}